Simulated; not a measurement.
{"formula": "K3ErSi3O8(OH)2", "space_group": "Pnma", "property": "point defect", "of": {"defect": "Ba on K's site", "site": ["K", "4c", 0.1273, 0.25, 0.0815]}, "method": {"name": "r²SCAN supercell at one k-point, searched from several starting structures in PBEsol, corrected for its size, and set against HSE06's band edges", "program": "VASP 6.6.1, with our DFT code for the band edges and the permittivity, and pydefect 0.10.1 for the correction"}, "notes": ["Charges from +1 to −1 were calculated, in a supercell of 152 atoms whose images lie 11.7 Å apart. There, at one mean-value k-point, away from Γ, VASP relaxed eleven defect structures with PBEsol, and then, with r²SCAN, the best at each charge that the defect held. A relaxation stops, often at its first step in the second functional, once it is predicted to gain under 4 meV more in the first or 8 meV in the second, and that gain is counted. One that runs out of steps may have up to 50 meV left. The size correction (after Kumagai and Oba) uses a static permittivity of 6.5 to 12.2 by axis. Of two sites it is on the one that is lowest at a charge of +1, by 0.18 eV in PBEsol. Its other charges were started only there, and on another site its levels may differ.", "Aligned by the mean electrostatic potential, HSE06's valence-band top lies 0.81 eV below r²SCAN's, and its conduction-band bottom 0.24 eV above r²SCAN's, whose gap is 5.49 eV with the supercell's settings. The 4f electrons of Er are held in the core, so any band edge, level or trapping that they would bring is left out. Unless it is said below, a deep level stays put while those edges move, so its depth changes by that edge's shift.", "The remaining notes are on the crystal's structure and ground state.", "Er is calculated as trivalent, with its 4f electrons held in the core, so their moment and levels are left out. Its PAW file is pslibrary's, regenerated with an added f projector that was set by agreement with VASP.", "The gap in r²SCAN is usually too narrow, but the 4f levels that are left out, above all Pr's and Tb's, can really lie inside a wide gap, and make the real one narrower still."], "caution": "Some of these results are doubtful; see the notes after them.", "structure": {"cell": {"a": 13.141, "b": 13.466, "c": 5.846}, "sites": [["K", "4c", 0.1273, 0.25, 0.0815], ["K", "8d", 0.1379, 0.0151, 0.4135], ["Er", "4c", 0.4596, 0.25, 0.9135], ["H", "8d", 0.0713, 0.0619, 0.8859], ["Si", "4c", 0.2474, 0.25, 0.5853], ["Si", "8d", 0.0986, 0.6035, 0.9126], ["O", "4c", 0.1261, 0.25, 0.5756], ["O", "4c", 0.2962, 0.25, 0.8351], ["O", "8d", 0.0313, 0.6307, 0.1354], ["O", "8d", 0.0429, 0.6305, 0.6765], ["O", "8d", 0.1305, 0.0166, 0.9133], ["O", "8d", 0.2128, 0.6532, 0.9336]], "relaxed_in": "r²SCAN", "starting_structure": "a calculated one from the Materials Project"}, "values": {"host_band_gap_eV": 6.53, "stable_charges": [1, 0], "transition_levels": [{"charges": "+1/0", "above_valence_band_eV": 6.44, "below_conduction_band_eV": 0.09, "kind": "shallow donor"}], "formation_energy_with_fermi_level_at_valence_band_top_eV": {"+1": -2.88, "0": 3.56}, "formation_energy_with_fermi_level_in_mid_gap_eV": 0.38, "growth_for_these_energies": {"favours_the_defect": "most", "chemical_potentials_from_elements_at_0_K_eV": {"Ba": -4.81, "K": -2.19}, "in_equilibrium_with": ["H₂ gas at 1000 K and 1 bar", "solid K₃ErSi₂O₇ from the Materials Project", "solid BaSiO₃ from the Materials Project", "solid ErO(OH) from the Materials Project", "solid BaEr₂Si₃O₁₀ from the Materials Project"]}}, "ground_state": {"method": "r²SCAN", "program": "our DFT code", "energy_above_hull_meV_per_atom": 0, "magnetic_order_without_4f_moments": "none"}, "notes_on_the_results": {"notes": ["The level (+1/0) is shallow: no deeper state of its electron was found by a search that began in PBEsol, and a hydrogen-like model with a calculated band mass of 0.48 free-electron masses binds it by roughly 0.095 eV.", "At a charge of +1, it has 9 O at 2.67 to 3.21 Å and 2 H at 2.91 Å, where K had 9 O at 2.65 to 3.22 Å and 2 H at 2.87 Å.", "At a charge of −1 the extra electrons spread widely from each of the search's usual starting structures that settled in PBEsol, whose conduction band lies too low. So four distorted starting structures were relaxed again at a k-point where that band lies 0.82 eV higher. None gave a settled structure with those electrons localised in the gap. A DX centre isn't ruled out.", "H₂ and O₂ are taken as no richer than at 1000 K and 1 bar, and all else is at 0 K. With the Fermi level less than 2.88 eV above the valence-band top its energy is below zero, so it would form until it had pushed the Fermi level back.", "Only the nearest neighbours are listed, so longer bonds may be left out. HSE06 often makes so wide a gap too narrow, by a few tenths of an eV or, in the widest, by over 2 eV, so levels may lie further from one edge or both than is given, and one just inside the true gap may be missed. The edges' error also passes into the formation energies of charged states, and of those with a shallow or localised carrier."], "on_the_method": {"known_error": "Twenty donors' levels were 0.15 eV from measured ones on average, but the seven deeper than 0.1 eV were 0.4 off and the worst 1.4; formation energies were 0.5 eV off for Schottky and Frenkel pairs, nearly all in halides, and a like calculation of neutral oxygen vacancies was 0.8 eV off."}}, "run_times": {"this_property": ["Our DFT code, r²SCAN single point (76 atoms, 8 k-points): 34 s on 4 vCPUs (AMD EPYC).", "Our DFT code, HSE06 single point (76 atoms, 6 k-points): 3.7 min on 32 vCPUs (AMD EPYC).", "Our DFT code, r²SCAN single point with band energies (76 atoms, 45 k-points, bands at 4 k-points): 25 s on 16 vCPUs (AMD EPYC).", "Our DFT code, r²SCAN DFPT Γ-point phonons, permittivity and Born charges with their ground state (76 atoms, 8 k-points): 67 min on 16 vCPUs (AMD EPYC).", "pydefect, finite-size charge corrections, 11 runs: 2 to 4 s each on 4 vCPUs, summing to 35 s.", "Its runs, timed or not, include those on the perfect crystal, and any on an element, but not those behind its hull of competing phases."]}}